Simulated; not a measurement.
{"series": "A metal's adatom takes a ligand from the terrace and desorbs (the metal and its face: Ta on Ta(110); the atoms of that element that it already has: 2; its other ligands, which are O atoms: 0; the atoms of that element on the cell's terrace: 1)", "what_changes": "the element that it takes", "about": "These values are gathered from the members' own records, and the series may have further members that aren't given here. A pair of members is compared in the methods that have both. The methods disagree on it if two put it in opposite orders, each by more than any stated margin, and it's otherwise too close to tell if one is within that margin. Signs are counted likewise. A percentage is null where the mean size is within the margin. Agreement between methods doesn't show that they're right.", "quantities": [{"quantity": "the barrier to the ligand's uptake, from the lowest earlier minimum, in eV", "methods_and_checks": ["Plane-wave PAW DFT on slabs in the DFT code, with no zero-point terms. A learned potential proposed the structures, r²SCAN+rVV10 converged them, and any other method is a single point on those. This sort of step hasn't been checked against measurements. In a related check of 14 measured bonds of H, O, Cl and I atoms to metals, r²SCAN+rVV10 overbound by a mean 12% (28% in the four with a halogen), where RPBE erred by 5%. RPBE has no dispersion term, so can put a state that dispersion binds, as it does a large adsorbed molecule, far too high. The methods' agreement is therefore also counted without it. Each member's path starts from just one arrangement. So a difference of several tenths of an eV, or as much as a barrier itself, may only reflect the side from which the ligand comes, or a missed path."], "members": [{"member": "F", "note": "Its own record lists a doubt.", "r²SCAN+rVV10": 1.02, "rev-vdW-DF2": 0.89, "RPBE": 0.87}, {"member": "Cl", "note": "Its own record lists a doubt. It counts from a form of the surface 0.21 eV below the prepared one. The barrier's saddle is that of the approach across the terrace, with the new bond's atoms still 4.5 Å apart. The new bond forms over another saddle than the barrier's, which r²SCAN+rVV10 puts at +0.57 eV from the surface before the step.", "r²SCAN+rVV10": 0.6, "rev-vdW-DF2": 0.61, "RPBE": 0.82}, {"member": "Br", "note": "No path was found. One of its adsorbed product's ligands still sits in a hollow of the terrace."}], "agreement": {"margin": 0.03, "all methods but RPBE": {"on_each_member's_sign": {"agree": 2, "disagree": 0}, "on_each_pair's_order": {"agree": 1, "disagree": 0}}, "all methods": {"on_each_member's_sign": {"agree": 2, "disagree": 0}, "on_each_pair's_order": {"agree": 1, "disagree": 0}}, "rev-vdW-DF2 against r²SCAN+rVV10": {"on_each_member's_sign": {"agree": 2, "disagree": 0}, "on_each_pair's_order": {"agree": 1, "disagree": 0}, "mean_difference": -0.06, "mean_absolute_difference_as_percent_of_the_mean_size": 8.6, "mean_absolute_difference_in_changes_between_members_as_percent_of_their_mean_size": 33.3}, "RPBE against r²SCAN+rVV10": {"on_each_member's_sign": {"agree": 2, "disagree": 0}, "on_each_pair's_order": {"agree": 1, "disagree": 0}, "mean_difference": 0.035, "mean_absolute_difference_as_percent_of_the_mean_size": 22.8, "mean_absolute_difference_in_changes_between_members_as_percent_of_their_mean_size": 88.1}}}, {"quantity": "the reaction energy of the ligand's uptake, to the lowest adsorbed product found, in eV", "methods_and_checks": ["Plane-wave PAW DFT on slabs in the DFT code, with no zero-point terms. A learned potential proposed the structures, r²SCAN+rVV10 converged them, and any other method is a single point on those. This sort of step hasn't been checked against measurements. In a related check of 14 measured bonds of H, O, Cl and I atoms to metals, r²SCAN+rVV10 overbound by a mean 12% (28% in the four with a halogen), where RPBE erred by 5%. RPBE has no dispersion term, so can put a state that dispersion binds, as it does a large adsorbed molecule, far too high. The methods' agreement is therefore also counted without it."], "members": [{"member": "F", "note": "Its own record lists a doubt.", "r²SCAN+rVV10": 0.77, "rev-vdW-DF2": 0.54, "RPBE": 0.29}, {"member": "Cl", "note": "Its own record lists a doubt. It counts from a form of the surface 0.21 eV below the prepared one.", "r²SCAN+rVV10": 0.43, "rev-vdW-DF2": 0.47, "RPBE": 0.73}, {"member": "Br", "note": "Its own record lists a doubt. One of its adsorbed product's ligands still sits in a hollow of the terrace.", "r²SCAN+rVV10": 0.58, "rev-vdW-DF2": 0.48, "RPBE": 0.57}], "agreement": {"margin": 0.03, "all methods but RPBE": {"on_each_member's_sign": {"agree": 3, "disagree": 0}, "on_each_pair's_order": {"agree": 2, "disagree": 0, "too_close_to_tell": 1}}, "all methods": {"on_each_member's_sign": {"agree": 3, "disagree": 0}, "on_each_pair's_order": {"agree": 0, "disagree": 3}}, "rev-vdW-DF2 against r²SCAN+rVV10": {"on_each_member's_sign": {"agree": 3, "disagree": 0}, "on_each_pair's_order": {"agree": 2, "disagree": 0, "too_close_to_tell": 1}, "mean_difference": -0.0967, "mean_absolute_difference_as_percent_of_the_mean_size": 20.8, "mean_absolute_difference_in_changes_between_members_as_percent_of_their_mean_size": 79.4}, "RPBE against r²SCAN+rVV10": {"on_each_member's_sign": {"agree": 3, "disagree": 0}, "on_each_pair's_order": {"agree": 0, "disagree": 3}, "mean_difference": -0.0633, "mean_absolute_difference_as_percent_of_the_mean_size": 44.4, "mean_absolute_difference_in_changes_between_members_as_percent_of_their_mean_size": 229.4}}}, {"quantity": "the desorption energy of the lowest adsorbed product found, in eV", "methods_and_checks": ["Plane-wave PAW DFT on slabs in the DFT code, with no zero-point terms. A learned potential proposed the structures, r²SCAN+rVV10 converged them, and any other method is a single point on those. This sort of step hasn't been checked against measurements. In a related check of 14 measured bonds of H, O, Cl and I atoms to metals, r²SCAN+rVV10 overbound by a mean 12% (28% in the four with a halogen), where RPBE erred by 5%. RPBE has no dispersion term, so can put a state that dispersion binds, as it does a large adsorbed molecule, far too high. The methods' agreement is therefore also counted without it."], "members": [{"member": "F", "note": "Its own record lists a doubt.", "r²SCAN+rVV10": 3.97, "rev-vdW-DF2": 3.47, "RPBE": 2.6}, {"member": "Cl", "note": "Its own record lists a doubt.", "r²SCAN+rVV10": 5.51, "rev-vdW-DF2": 5.08, "RPBE": 3.39}, {"member": "Br", "note": "Its own record lists a doubt. One of its adsorbed product's ligands still sits in a hollow of the terrace.", "r²SCAN+rVV10": 6.04, "rev-vdW-DF2": 5.6, "RPBE": 3.64}], "agreement": {"margin": 0.03, "all methods but RPBE": {"on_each_member's_sign": {"agree": 3, "disagree": 0}, "on_each_pair's_order": {"agree": 3, "disagree": 0}}, "all methods": {"on_each_member's_sign": {"agree": 3, "disagree": 0}, "on_each_pair's_order": {"agree": 3, "disagree": 0}}, "rev-vdW-DF2 against r²SCAN+rVV10": {"on_each_member's_sign": {"agree": 3, "disagree": 0}, "on_each_pair's_order": {"agree": 3, "disagree": 0}, "mean_difference": -0.457, "mean_absolute_difference_as_percent_of_the_mean_size": 8.8, "mean_absolute_difference_in_changes_between_members_as_percent_of_their_mean_size": 3.4}, "RPBE against r²SCAN+rVV10": {"on_each_member's_sign": {"agree": 3, "disagree": 0}, "on_each_pair's_order": {"agree": 3, "disagree": 0}, "mean_difference": -1.96, "mean_absolute_difference_as_percent_of_the_mean_size": 38.0, "mean_absolute_difference_in_changes_between_members_as_percent_of_their_mean_size": 49.8}}}, {"quantity": "the reaction energy, to the product in the gas, in eV", "methods_and_checks": ["Plane-wave PAW DFT on slabs in the DFT code, with no zero-point terms. A learned potential proposed the structures, r²SCAN+rVV10 converged them, and any other method is a single point on those. This sort of step hasn't been checked against measurements. In a related check of 14 measured bonds of H, O, Cl and I atoms to metals, r²SCAN+rVV10 overbound by a mean 12% (28% in the four with a halogen), where RPBE erred by 5%. RPBE has no dispersion term, so can put a state that dispersion binds, as it does a large adsorbed molecule, far too high. The methods' agreement is therefore also counted without it."], "members": [{"member": "F", "note": "Its own record lists a doubt.", "r²SCAN+rVV10": 4.73, "rev-vdW-DF2": 4.02, "RPBE": 2.89}, {"member": "Cl", "note": "Its own record lists a doubt. It counts from a form of the surface 0.21 eV below the prepared one.", "r²SCAN+rVV10": 5.94, "rev-vdW-DF2": 5.55, "RPBE": 4.12}, {"member": "Br", "note": "Its own record lists a doubt. One of its adsorbed product's ligands still sits in a hollow of the terrace.", "r²SCAN+rVV10": 6.62, "rev-vdW-DF2": 6.08, "RPBE": 4.22}], "agreement": {"margin": 0.03, "all methods but RPBE": {"on_each_member's_sign": {"agree": 3, "disagree": 0}, "on_each_pair's_order": {"agree": 3, "disagree": 0}}, "all methods": {"on_each_member's_sign": {"agree": 3, "disagree": 0}, "on_each_pair's_order": {"agree": 3, "disagree": 0}}, "rev-vdW-DF2 against r²SCAN+rVV10": {"on_each_member's_sign": {"agree": 3, "disagree": 0}, "on_each_pair's_order": {"agree": 3, "disagree": 0}, "mean_difference": -0.547, "mean_absolute_difference_as_percent_of_the_mean_size": 9.5, "mean_absolute_difference_in_changes_between_members_as_percent_of_their_mean_size": 16.9}, "RPBE against r²SCAN+rVV10": {"on_each_member's_sign": {"agree": 3, "disagree": 0}, "on_each_pair's_order": {"agree": 3, "disagree": 0}, "mean_difference": -2.02, "mean_absolute_difference_as_percent_of_the_mean_size": 35.0, "mean_absolute_difference_in_changes_between_members_as_percent_of_their_mean_size": 30.7}}}]}